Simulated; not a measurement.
{"material": "amorphous SiO₂/largely crystalline HfO₂ with an oxide layer of 75% Mo and 25% Ba", "family": "dipole layers between amorphous silica and largely crystalline hafnia", "design": {"dopant": "Mo", "codopant": "Ba", "share": 25}, "added_cations_1e14_per_cm2": {"Ba": 1.81, "Mo": 5.44}, "method": "Learned potentials made this structure. NEP89 quenched the two films, and PET-MAD relaxed them, and then, with every mass set to 25 u, melted the middle of the stack at 5000 K, held it at 3200 K for 4.5 ps, cooled it to 1400 K in 9 ps and then to 100 K, and relaxed it. r²SCAN at 500 eV (PAW, Γ point, dipole correction) then relaxed it for up to 12 steps, towards 0.12 eV/Å. Atoms tagged 0 stayed where the potentials put them, and those tagged 2 moved as one body. The undoped stacks' and crystalline oxides' values were calculated beforehand in the DFT code, with the same PAW files. A threshold shift is the vacuum step of a blank, which is the same stack with a layer of HfO₂, less this stack's.", "check_against_measurements": "This method missed its check: for six elements, differences between mean shifts were 0.32 V off, where 0.25 was allowed and predicting no change gives 0.44. That supports a large change's direction, and not its size. The other quantities are unchecked. No measured shift was compared for Ba. No measured shift was compared for Mo.", "limits": "There is no silicon channel, gate metal or fixed charge, and the layer was put at the interface by hand. The potentials have no explicit long-range electrostatics. PET-MAD's energies favour large dipoles more than r²SCAN's do, so it probably exaggerates differences between layers. The slab's free faces can set its gap. The melt's height is fixed by an assumed volume for each oxide, which the added thickness mostly repeats.", "note": "This is one small glass. Its step scatters from glass to glass by 0.6 to 1.2 V, depending on the layer, so only the mean of many is a prediction. A state's shares are as the DFT code divides it among the atoms, and another division would give other shares.", "zero_of_the_shifts": "The blank only adds HfO₂ to HfO₂, which should shift nothing, yet its vacuum step lies 0.26 ± 0.05 V from that of the stack with no layer, for an unknown cause. So the zero of these shifts is unsure by about that much, and those from the blank were mostly more negative than the measured ones.", "threshold_shift_of_all_cells_V": {"mean": -0.727, "standard_error": 0.089, "cells": 125, "mean_from_the_stack_with_no_layer": -0.458}, "r2SCAN": {"vacuum_step_hafnia_less_silica_eV": 0.271, "slab_gap_eV": 1.784, "highest_filled_state_shares": {"O": 0.96, "Si": 0.0, "Hf": 0.04, "Mo": 0.0, "Ba": 0.0}, "lowest_empty_state_shares": {"O": 0.39, "Si": 0.01, "Hf": 0.02, "Mo": 0.57, "Ba": 0.01}, "threshold_shift_V": -2.27, "largest_force_left_eV_per_angstrom": 0.107, "dopants": {"Ba": {"effective_coordination_number": 5.41, "oxygen_bond_angstrom": 2.722, "share_of_its_oxygens_on_Si": 0.08, "share_of_its_oxygens_on_Hf": 0.33}, "Mo": {"effective_coordination_number": 3.94, "oxygen_bond_angstrom": 1.784, "share_of_its_oxygens_on_Si": 0.04, "share_of_its_oxygens_on_Hf": 0.6}}, "Si_O_Si_bridges": 47, "oxygens_on_one_Si": 2, "O_O_bonds": 0}, "HSE06_on_that_structure": {"vacuum_step_hafnia_less_silica_eV": 0.274, "slab_gap_eV": 2.784}, "structure_from_the_learned_potentials": {"cell_angstrom": [10.5, 10.5, 31.0], "elements": "O O O O Si O O Si O O O Si O O Si O O Si O O O O O O O O O O Si O Si O Si O O Si O Si O O O O Si O Si O O Si O O Si Si Si O O Si O O O O O Si Si O Si Si O Si Si Si O O O O O O O O O O O Hf Hf O Hf Hf O O O O O O O O O O O O O Hf O Hf O Hf O O O Hf O O O O Hf O O O O O Hf O Hf O Hf Hf Hf Hf Hf Hf Hf Hf O O O Hf Hf O O Hf O O O Hf O Hf Mo O O O O Mo O Mo O Mo O Mo O O O Ba O Mo O O O O O O O O O Ba", "tags": "1011110101001111001100110100100110001000100101010101011100000001010010011121111122212121112221212222221212111222111122121121111121221222222211121111111111111111111111111111", "positions_angstrom": [[1.347, 1.916, 10.163], [8.316, 8.392, 5.657], [4.217, 4.399, 12.426], [1.092, 0.344, 12.24], [1.399, 1.864, 11.787], [8.744, 4.687, 12.433], [6.318, 6.711, 5.479], [4.19, 1.043, 12.285], [1.421, 1.264, 5.732], [6.616, 0.642, 10.296], [6.534, 1.057, 6.158], [5.37, 5.598, 6.17], [4.85, 9.075, 10.414], [4.347, 5.151, 9.848], [8.521, 8.797, 11.696], [0.273, 2.919, 12.284], [9.181, 1.003, 5.799], [1.27, 0.757, 9.03], [7.807, 10.104, 12.413], [8.25, 2.121, 11.95], [0.269, 9.429, 5.933], [5.67, 9.144, 5.965], [8.007, 7.4, 12.342], [3.208, 7.416, 9.328], [2.613, 5.385, 7.774], [6.483, 5.454, 11.387], [7.86, 4.992, 8.335], [8.038, 2.604, 7.515], [4.86, 5.44, 11.371], [3.978, 0.631, 5.933], [2.709, 4.539, 6.389], [8.941, 6.13, 10.306], [3.653, 8.043, 10.757], [3.137, 3.019, 6.686], [5.168, 0.045, 8.231], [8.206, 8.943, 8.558], [1.093, 9.85, 9.797], [0.126, 0.5, 6.316], [1.202, 4.577, 5.797], [2.591, 0.856, 8.103], [4.458, 3.294, 15.02], [9.595, 8.329, 7.979], [6.825, 8.054, 6.24], [4.286, 6.931, 11.759], [2.78, 1.459, 6.602], [4.098, 0.965, 10.639], [8.992, 4.563, 5.995], [8.013, 5.932, 11.649], [10.44, 6.802, 6.005], [3.912, 10.294, 13.161], [10.389, 5.257, 6.478], [1.021, 9.476, 11.369], [3.793, 6.082, 8.614], [10.136, 8.783, 11.78], [9.438, 3.62, 10.104], [7.124, 0.97, 11.788], [3.939, 5.173, 5.502], [8.042, 10.459, 7.992], [7.034, 8.044, 7.869], [0.086, 0.824, 7.928], [4.993, 6.322, 7.571], [9.786, 8.22, 6.364], [7.77, 4.099, 6.985], [8.106, 8.886, 10.142], [9.235, 4.966, 9.204], [5.168, 0.052, 9.82], [6.305, 4.276, 6.327], [5.329, 0.082, 6.608], [9.305, 3.344, 11.702], [7.97, 1.132, 6.88], [10.423, 5.112, 8.112], [0.43, 8.319, 14.564], [9.056, 6.786, 19.364], [9.646, 3.562, 21.886], [5.724, 7.099, 25.467], [2.411, 3.36, 17.069], [6.348, 3.317, 18.208], [7.294, 6.019, 21.115], [5.535, 8.423, 20.203], [8.464, 4.049, 19.609], [8.486, 1.848, 23.705], [1.766, 8.844, 25.094], [4.353, 0.096, 23.994], [1.798, 0.434, 21.239], [9.6, 3.598, 23.994], [9.287, 5.468, 21.153], [5.765, 5.342, 23.511], [0.451, 5.256, 20.016], [5.329, 9.38, 16.291], [4.229, 6.716, 21.759], [8.166, 7.094, 25.52], [2.914, 0.095, 25.518], [3.238, 5.346, 23.706], [5.308, 5.953, 19.502], [0.473, 7.097, 25.466], [4.873, 1.452, 16.878], [5.724, 3.595, 25.469], [0.516, 8.844, 23.508], [2.914, 3.595, 25.521], [1.766, 5.345, 25.093], [8.165, 0.095, 25.518], [7.018, 8.844, 25.095], [7.158, 4.467, 15.564], [1.767, 1.843, 25.094], [3.716, 3.225, 19.217], [0.515, 5.346, 23.507], [9.943, 7.254, 21.831], [5.426, 5.231, 21.4], [9.172, 9.392, 16.674], [3.237, 1.847, 23.705], [8.488, 8.845, 23.704], [8.486, 5.346, 23.704], [7.109, 7.296, 19.406], [4.492, 0.572, 19.299], [7.66, 9.461, 19.372], [6.904, 1.692, 20.391], [8.165, 3.597, 25.521], [5.764, 1.837, 23.512], [4.422, 3.333, 17.344], [0.514, 1.836, 23.51], [3.778, 7.32, 19.784], [9.756, 0.031, 21.878], [7.017, 1.844, 25.096], [0.728, 9.167, 21.477], [0.575, 7.089, 19.141], [3.469, 1.834, 20.823], [9.25, 10.343, 18.5], [0.102, 1.828, 21.374], [4.352, 3.597, 23.998], [5.886, 10.331, 20.483], [2.914, 7.095, 25.519], [5.765, 8.843, 23.511], [4.844, 5.262, 16.773], [9.603, 0.096, 23.992], [7.017, 5.345, 25.096], [3.237, 8.845, 23.704], [0.474, 3.597, 25.463], [4.352, 7.097, 23.995], [5.724, 0.096, 25.467], [0.473, 0.096, 25.466], [9.536, 1.533, 19.653], [1.788, 4.109, 18.944], [8.076, 1.414, 17.643], [9.603, 7.096, 23.992], [4.176, 10.191, 17.28], [2.763, 10.237, 16.309], [5.791, 1.51, 12.612], [9.692, 2.676, 15.317], [0.038, 9.126, 19.464], [9.879, 7.913, 15.873], [4.544, 0.351, 21.826], [3.162, 3.839, 13.982], [5.732, 6.809, 14.671], [0.575, 2.618, 16.359], [0.09, 3.716, 17.708], [7.723, 2.571, 19.07], [2.329, 8.531, 11.593], [2.488, 6.003, 18.764], [1.763, 2.896, 14.675], [3.343, 8.251, 14.43], [1.66, 2.849, 20.551], [6.348, 5.94, 16.032], [2.909, 2.209, 12.442], [0.447, 7.134, 17.127], [8.613, 6.877, 15.33], [1.952, 7.84, 20.547], [2.725, 5.415, 14.459], [6.921, 6.974, 17.459], [3.661, 8.743, 18.353], [0.446, 1.065, 17.128], [4.423, 3.473, 21.757], [7.103, 1.837, 15.261]]}, "structure_after_r2SCAN": {"cell_angstrom": [10.5, 10.5, 31.0], "elements": "O O O O Si O O Si O O O Si O O Si O O Si O O O O O O O O O O Si O Si O Si O O Si O Si O O O O Si O Si O O Si O O Si Si Si O O Si O O O O O Si Si O Si Si O Si Si Si O O O O O O O O O O O Hf Hf O Hf Hf O O O O O O O O O O O O O Hf O Hf O Hf O O O Hf O O O O Hf O O O O O Hf O Hf O Hf Hf Hf Hf Hf Hf Hf Hf O O O Hf Hf O O Hf O O O Hf O Hf Mo O O O O Mo O Mo O Mo O Mo O O O Ba O Mo O O O O O O O O O Ba", "tags": "1011110101001111001100110100100110001000100101010101011100000001010010011121111122212121112221212222221212111222111122121121111121221222222211121111111111111111111111111111", "positions_angstrom": [[1.355, 1.941, 10.142], [8.316, 8.392, 5.657], [4.36, 4.416, 12.332], [1.146, 0.403, 12.229], [1.461, 1.919, 11.775], [8.77, 4.693, 12.423], [6.318, 6.711, 5.479], [4.214, 1.154, 12.237], [1.421, 1.264, 5.732], [6.644, 0.666, 10.309], [6.534, 1.057, 6.158], [5.37, 5.598, 6.17], [4.837, 9.134, 10.405], [4.379, 5.131, 9.804], [8.541, 8.827, 11.704], [0.311, 2.956, 12.27], [9.181, 1.003, 5.799], [1.27, 0.757, 9.03], [7.807, 10.118, 12.406], [8.292, 2.128, 11.974], [0.269, 9.429, 5.933], [5.67, 9.144, 5.965], [8.055, 7.41, 12.33], [3.232, 7.416, 9.336], [2.613, 5.385, 7.774], [6.568, 5.484, 11.286], [7.86, 4.992, 8.335], [8.038, 2.604, 7.515], [4.952, 5.489, 11.283], [3.978, 0.631, 5.933], [2.709, 4.539, 6.389], [9.02, 6.146, 10.294], [3.673, 8.074, 10.764], [3.137, 3.019, 6.686], [5.168, 0.045, 8.231], [8.206, 8.943, 8.558], [1.098, 9.866, 9.819], [0.126, 0.5, 6.316], [1.202, 4.577, 5.797], [2.591, 0.856, 8.103], [4.818, 3.879, 15.019], [9.595, 8.329, 7.979], [6.825, 8.054, 6.24], [4.378, 6.955, 11.7], [2.78, 1.459, 6.602], [4.138, 1.071, 10.585], [8.992, 4.563, 5.995], [8.082, 5.957, 11.63], [10.44, 6.802, 6.005], [3.944, 10.354, 13.039], [10.389, 5.257, 6.478], [1.058, 9.51, 11.408], [3.793, 6.082, 8.614], [10.155, 8.84, 11.813], [9.423, 3.614, 10.092], [7.131, 0.998, 11.816], [3.939, 5.173, 5.502], [8.042, 10.459, 7.992], [7.034, 8.044, 7.869], [0.086, 0.824, 7.928], [4.993, 6.322, 7.571], [9.786, 8.22, 6.364], [7.77, 4.099, 6.985], [8.135, 8.887, 10.14], [9.235, 4.966, 9.204], [5.188, 0.102, 9.823], [6.305, 4.276, 6.327], [5.329, 0.082, 6.608], [9.336, 3.347, 11.694], [7.97, 1.132, 6.88], [10.423, 5.112, 8.112], [0.84, 9.087, 14.564], [9.442, 7.546, 19.328], [10.036, 4.34, 21.859], [6.119, 7.881, 25.445], [2.76, 4.109, 17.04], [6.814, 4.066, 17.957], [7.681, 6.845, 21.11], [5.877, 9.183, 20.093], [8.736, 4.817, 19.652], [8.881, 2.629, 23.683], [2.161, 9.626, 25.071], [4.748, 0.878, 23.972], [2.187, 1.202, 21.228], [9.995, 4.379, 23.972], [9.672, 6.253, 21.144], [6.16, 6.124, 23.489], [0.827, 6.02, 19.994], [5.741, 10.095, 16.412], [4.63, 7.488, 21.73], [8.561, 7.875, 25.498], [3.309, 0.877, 25.496], [3.632, 6.128, 23.684], [5.69, 6.682, 19.478], [0.868, 7.879, 25.443], [5.181, 2.176, 16.907], [6.119, 4.377, 25.447], [0.911, 9.625, 23.486], [3.309, 4.377, 25.499], [2.161, 6.127, 25.071], [8.56, 0.876, 25.496], [7.413, 9.626, 25.073], [7.546, 5.271, 15.383], [2.161, 2.625, 25.072], [4.109, 3.957, 19.197], [0.909, 6.128, 23.485], [10.342, 8.032, 21.789], [5.834, 6.005, 21.391], [9.546, 10.116, 16.68], [3.632, 2.628, 23.683], [8.883, 9.626, 23.682], [8.881, 6.128, 23.681], [7.492, 8.041, 19.382], [4.818, 1.274, 19.292], [8.046, 10.199, 19.386], [7.164, 2.494, 20.262], [8.56, 4.378, 25.499], [6.159, 2.619, 23.49], [4.802, 4.061, 17.35], [0.909, 2.618, 23.487], [4.145, 8.054, 19.77], [10.152, 0.803, 21.85], [7.412, 2.625, 25.074], [1.129, 9.933, 21.468], [0.957, 7.857, 19.126], [3.853, 2.599, 20.843], [9.626, 11.09, 18.513], [0.481, 2.604, 21.374], [4.746, 4.378, 23.976], [6.246, 11.07, 20.449], [3.309, 7.877, 25.497], [6.16, 9.625, 23.489], [5.187, 5.994, 16.652], [9.998, 0.878, 23.97], [7.412, 6.127, 25.074], [3.632, 9.627, 23.682], [0.869, 4.379, 25.441], [4.747, 7.879, 23.973], [6.119, 0.878, 25.445], [0.868, 0.877, 25.443], [9.844, 2.316, 19.658], [2.162, 4.867, 18.952], [8.464, 2.112, 17.609], [9.998, 7.878, 23.97], [4.511, 10.908, 17.293], [3.161, 10.933, 16.223], [5.809, 1.61, 12.59], [10.076, 3.378, 15.426], [0.43, 9.883, 19.452], [10.273, 8.669, 15.861], [4.941, 1.122, 21.806], [3.446, 4.206, 13.996], [6.122, 7.659, 14.688], [0.956, 3.262, 16.459], [0.458, 4.374, 17.797], [8.102, 3.328, 19.009], [2.347, 8.534, 11.595], [2.868, 6.748, 18.728], [2.096, 3.252, 14.719], [3.584, 8.642, 14.728], [2.045, 3.615, 20.546], [6.715, 6.684, 15.98], [2.95, 2.289, 12.417], [0.842, 7.848, 17.087], [9.026, 7.652, 15.254], [2.338, 8.586, 20.539], [3.005, 5.817, 14.31], [7.334, 7.632, 17.432], [3.916, 9.467, 18.324], [0.819, 1.722, 17.258], [4.804, 4.258, 21.736], [7.469, 2.638, 15.313]]}, "run_times": ["melt and quench of 2 cells with the learned potential PET-MAD, 64 runs (172 atoms): 2,215 to 5,011 s each on 4 vCPUs (AMD EPYC, Intel Xeon).", "r²SCAN relaxation, 128 runs (172 atoms): 112 to 2,247 s each on 16 vCPUs (AMD EPYC, Intel Xeon).", "HSE06 single point, 4 runs (172 atoms): 556 to 752 s each on 16 vCPUs (AMD EPYC, Intel Xeon)."]}